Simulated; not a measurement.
{"formula": "LiSrAlF6", "space_group": "P-31c", "property": "the elastic constants, and the bulk, shear and Young's moduli", "method": {"name": "small strains, starting from the crystal as relaxed in r²SCAN+D3", "program": "our DFT code", "run_in": "r²SCAN+D3", "as_run": ["Our DFT code strained the relaxed crystal, in r²SCAN+D3."], "in_general": "The cell is strained slightly along each independent direction, its atoms are relaxed, and the elastic constants are read from the stresses, in the ground state's own method and magnetic order. The moduli are Hill's means for a dense polycrystal at 0 K. They say how a perfect crystal gives at first, and nothing of when it yields or breaks. Our DFT code, VASP or ABINIT gives the forces and stresses, and our own scripts fit the constants to them. Outside our DFT code they also relax the atoms, and they correct VASP's stress for its cutoff."}, "notes": ["Our DFT code strained the relaxed crystal, in r²SCAN+D3."], "caution": "Some of these results are doubtful; see the notes after them.", "structure": {"cell": {"a": 5.041, "c": 10.253}, "sites": [["Li", "2c", "1/3", "2/3", 0.25], ["Sr", "2b", 0, 0, 0], ["Al", "2d", "2/3", "1/3", 0.25], ["F", "12i", 0.0279, 0.3862, 0.6488]], "relaxed_in": "r²SCAN+D3", "starting_structure": "a calculated one from the Materials Project"}, "values": {"bulk_modulus_in_GPa": 68, "shear_modulus_in_GPa": 32, "Young's_modulus_in_GPa": 84}, "notes_on_the_results": {"notes": ["Elastic constants in GPa (atoms relaxed under strains of about 1%, x along a and y in the plane of a and b): C₁₁ = 109, C₁₂ = 42.3, C₁₃ = 50.5, C₃₃ = 106, C₄₄ = 47.5, C₁₅ = 21.9.", "A polycrystal, by Hill's mean: bulk modulus 67.8 GPa, shear modulus 32.4 GPa, Young's modulus 83.8 GPa, Poisson's ratio 0.29. The crystal is so anisotropic that the mean is only a rough guide, since Reuss's and Voigt's bounds put the shear modulus between 27.1 and 37.7 GPa."]}, "run_times": {"this_calculation": ["Our DFT code, r²SCAN+D3 relaxation in a fixed cell for the elastic constants, 5 runs (18 atoms, 108 k-points): from 7 s (1 step) to 23 s (4 steps) on 16 vCPUs (Intel Xeon), summing to 78 s."]}}